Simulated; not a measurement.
{"formula": "NaGdS2", "space_group": "R-3m", "property": "magnetocrystalline anisotropy and orbital moments", "method": {"name": "r²SCAN with spin–orbit coupling, in the projected form, by second variation, and then self-consistently", "program": "dft", "known_error": "On insulators of Gd and Eu in our tests, the results that passed our checks missed the measured anisotropy by up to 0.4 meV for each such atom. r²SCAN has no unique form for spins that can tilt. On 60 random magnets with small cells, in the DFT code but with older PAW data and coarser k-meshes, the spin–orbit part in its multicollinear form, which we trust less, differed from the projected form's by a median of 21%, and had the other sign for 6."}, "notes": ["These values belong to the calculated collinear order, which may well not be the real one, and another order would have others.", "A half-filled f shell has next to no orbital moment, so its own anisotropy is small. In our tests on gadolinium and on compounds of it and of europium, the results that passed our checks missed the measured anisotropy by up to 0.4 meV for each such atom in insulators, in r²SCAN, and by up to 1.8 in metals, in PBEsol.", "The anisotropy is for 0 K, and includes the dipolar energy. We haven't tested the orbital moments against measurements.", "The remaining notes are on the crystal's structure and ground state.", "The gap in r²SCAN is typically 20 to 30% too narrow, by our tests.", "r²SCAN can choose the wrong magnetic order, or give one to a crystal that really has none."], "caution": "The crystal's structure or ground state is in some doubt; see the notes after the results.", "structure": {"cell": {"a": 4.023, "c": 19.85}, "sites": [["Na", "3a", 0, 0, 0], ["Gd", "3b", 0, 0, 0.5], ["S", "6c", 0, 0, 0.2434]], "relaxed_in": "r²SCAN", "starting_structure": "a measured one from the Crystallography Open Database"}, "values": {"anisotropy_constant_MJ_per_m3": 0.019, "anisotropy_energy_meV_per_magnetic_atom": 0.011, "easy_axis": "c", "hard_axis": "[120]", "direction_is_clear_of_the_known_error": false, "orbital_moments_μB": {"spins along c": {"Gd": 0.018}, "spins along a": {"Gd": 0.017}}}, "ground_state": {"method": "r²SCAN", "program": "dft", "energy_above_hull_meV_per_atom": 0, "magnetic_order": "antiferromagnetic"}, "notes_on_the_results": {"notes": ["In the calculated order, spins are opposed in 2/3 of the Gd–Gd pairs at 4.02 Å. The real crystal's pattern can be another.", "Spin–orbit coupling is added to the collinear state by second variation, and then self-consistently. In r²SCAN the spin moments within atomic spheres are Gd ±6.96 μB. Without spin–orbit coupling, and on a rough k-mesh, the gap is about 2.7 eV. With the coupling, the narrowest in the self-consistent runs is 2.64 eV.", "The easiest direction comes out as c. Spins along a cost 0.0109 meV per magnetic atom more, and along [120], the hardest, 0.2374. The barrier between the first two is K = 0.019 MJ/m³, to within about 0.004 from the k-points and their smearing. K is less than semilocal functionals can miss by for half-filled f shells, so which direction is easier isn't settled. The order has less symmetry than the crystal, and this is for the domain whose spins are reversed by the shortest step along [110] and kept by that along a.", "In meV per magnetic atom, the energy along a less that along c is made of +0.062 from spin–orbit coupling in second variation, −0.003 from making it self-consistent and −0.048 from the dipolar fields between the atoms (without a sample's shape). Half the change in each element's spin–orbit energy is Na +0.000, Gd +0.046, S +0.009. That splits what two elements cause together equally between them, and would add up to the first part if second order were exact.", "Orbital moments are means over a site's atoms, projected on orthogonalised (Löwdin) atomic orbitals, in second variation, and positive where parallel to the atom's spin.", "The dipolar part is summed over the spin density of the run without spin–orbit coupling. It leaves out each atom's field on itself, taking an atom to be all the points that lie nearest to it.", "In its projected form, r²SCAN sees the spin density only along the direction that is being tested, so a tilt of the spins away from that direction has no exchange field.", "The finest k-mesh has 432 points, with a smearing of 0.05 eV. The directions are compared by their free energies at that smearing. The PAW data and the cutoff, of 429 eV, are the defaults of the DFT code.", "The remaining notes are on the crystal's structure and ground state.", "Learned potentials relaxed some other structures of this formula and put them higher, and DFT didn't calculate them, so one may still be lower."]}, "run_times": {"this_property": ["r²SCAN single point (8 atoms, 54 k-points, spin-polarised): 4 s on 8 vCPUs (Intel Xeon).", "NumPy and SciPy, dipolar sum over the spin density: 2 s on 8 vCPUs (Intel Xeon).", "r²SCAN single point with force-theorem magnetic anisotropy, continued from the converged state (8 atoms, 54 k-points, 432-point k-mesh for the non-self-consistent bands, spin-polarised): 34 s on 8 vCPUs (Intel Xeon).", "r²SCAN+SOC single point, 4 runs (8 atoms, 432 k-points, non-collinear): 55 to 59 s each on 8 vCPUs (Intel Xeon), summing to 3.8 min.", "Together these used 35 vCPU-minutes."]}}